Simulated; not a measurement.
{"material": "amorphous Zr₆₀La₄₀ oxynitride with 30% N", "nominal_atomic_percent": {"La": 15.59, "N": 18.31, "O": 42.71, "Zr": 23.39}, "how_its_cells_were_made": "The learned potential PET-MAD-S 1.6 cooled 6 melts of about 100 atoms (starting temperature 3900 to 4300 K) at 85 to 95 K/ps, with its pressure corrected to DFT's, to 45% of their starting temperature, and then to 300 K in a few ps. VASP, in r²SCAN+rVV10 without spin, then relaxed each glass's atoms and volume at 0 K. Springs kept the hot anions from pairing. So fast a quench leaves more disorder than a real glass has, and the composition may really crystallise or unmix.", "cell": "Number 3 of 6. One cell's values scatter about the glass's.", "atoms_in_the_cell": {"La": 16, "N": 18, "O": 43, "Zr": 23}, "structure": {"method": "A learned potential's quench, last relaxed in r²SCAN+rVV10 by our DFT code.", "cubic_cell_side_angstrom": 11.447, "positions_angstrom": {"La": [[6.42, 10.24, 0.84], [8.45, 5.94, 1.24], [4.25, 10.53, 5.21], [0.95, 8.1, 4.77], [9.3, 5.98, 5.64], [0.66, 1.04, 11.2], [0.74, 4.32, 2.4], [5.57, 2.16, 10.34], [9.82, 9.98, 1.79], [9.59, 2.49, 4.38], [6.55, 7.9, 3.56], [9.42, 10.24, 5.73], [5.16, 7.15, 10.72], [3.84, 1.34, 1.81], [8.35, 2.18, 1.07], [0.69, 9.78, 8.47]], "N": [[1.79, 2.8, 4.25], [3.36, 7.98, 5.49], [11.08, 5.89, 0.72], [3.12, 4.64, 6.33], [2.8, 0.99, 6.07], [7.61, 6.63, 10.5], [6.1, 1.01, 1.46], [3.22, 10.22, 8.38], [3.34, 0.82, 10.49], [5.26, 9.46, 10.33], [5.42, 9.32, 6.89], [7.77, 9.5, 8.31], [8.69, 0.29, 2.79], [6.5, 3.79, 8.64], [5.44, 0.99, 7.98], [4.63, 4.43, 3.61], [8.32, 6.63, 7.84], [3.77, 10.33, 1.37]], "O": [[7.41, 2.8, 3.44], [7.87, 5.73, 3.62], [6.05, 10.23, 3.63], [8.05, 8.17, 5.4], [5.9, 6.25, 5.46], [10.96, 2.52, 9.72], [5.42, 6.83, 1.66], [1.84, 5.82, 4.15], [2.08, 10.3, 4.18], [10.2, 11.1, 8.2], [1.15, 3.31, 0.19], [8.68, 1.69, 8.25], [1.26, 5.39, 9.85], [1.78, 7.68, 7.99], [10.22, 5.09, 8.94], [4.23, 5.24, 9.87], [1.18, 10.17, 0.07], [11.18, 9.04, 6.54], [5.52, 3.35, 6.12], [8.17, 3.88, 5.87], [4.72, 1.3, 4.06], [2.76, 5.57, 0.85], [2.75, 8.03, 10.65], [1.39, 8.06, 2.11], [8.82, 9.55, 10.9], [10.96, 0.76, 5.56], [10.81, 4.59, 4.35], [1.3, 0.57, 2.32], [11.29, 3.22, 6.73], [8.05, 8.38, 1.93], [9.78, 0.52, 11.3], [10.65, 9.41, 3.83], [6.96, 0.25, 10.25], [3.51, 3.1, 8.82], [4.04, 3.31, 0.48], [5.08, 6.76, 8.01], [8.9, 4.12, 10.99], [10.82, 7.93, 9.41], [10.21, 3.05, 2.09], [7.62, 0.95, 5.55], [0.12, 6.12, 6.42], [1.09, 0.79, 8.59], [6.61, 4.28, 1.06]], "Zr": [[3.73, 5.98, 4.92], [6.82, 7.78, 6.97], [3.7, 2.66, 5.22], [8.8, 11.2, 9.68], [3.33, 10.12, 10.7], [1.28, 0.78, 4.61], [6.99, 2.14, 7.14], [10.79, 1.71, 7.93], [2.75, 4.05, 10.52], [8.73, 8.04, 9.46], [1.94, 10.05, 2.05], [6.62, 4.35, 4.49], [6.84, 0.7, 3.54], [10.91, 4.35, 10.72], [5.85, 10.44, 8.59], [4.73, 4.62, 7.93], [1.44, 7.01, 0.4], [8.09, 5.04, 9.24], [0.26, 6.45, 8.4], [3.67, 8.21, 7.51], [4.83, 4.89, 1.65], [1.04, 4.38, 5.62], [3.16, 0.87, 8.31]]}}, "density": {"method": "The volume that VASP's r²SCAN+rVV10 gave after the learned potential's quench.", "known_error": "It was 4% from the measured density (root mean square) in 45 oxide glasses and dense films.", "g_per_cm3": 5.82}, "thermal_conductivity": {"method": "Calculated by the harmonic theory of Allen and Feldman, in r²SCAN+rVV10 without spin, by our plane-wave PAW DFT code. That relaxed the cell's atoms again at its volume, to 0.003 eV/Å, and found its force constants by perturbation theory, at 500 eV and Γ. They were interpolated to 4×4×4 wavevectors, with the long-ranged forces of the Born charges. A mode's diffusivity sums its couplings to the others by the heat flux, and we gave that sum's delta function a Gaussian's standard deviation of 0.97 meV, which is four spacings of the lower half of the modes. The modes have Bose–Einstein statistics, and the structure is frozen at every temperature. Anharmonicity, the long free paths of sound waves, any electrons' heat and a film's interfaces are left out.", "known_error": "It usually reads low, and it failed its check on films. For about 55 bulk oxide glasses at room temperature, it gave a median 0.8 of the measured value, and 0.65 to 1.1 for eight in ten. About a quarter of those were measured as diffusivities, which we multiplied by our own heat capacities. For 19 oxide and nitride films the median was 0.8 too, but that range was 0.5 to 1.6, and it predicted the changes between one laboratory's films no better than assuming none. In–Zn and In–Ga–Zn oxides read 0.45 to 0.75, and no oxide of Hf or Zr could be checked. Other temperatures are nearly unchecked, and the cold values can be much lower still, as Si₃N₄'s was at 100 K.", "at_300_k_w_per_m_k": 0.8, "along_x_y_and_z_at_300_k_w_per_m_k": [0.845, 0.808, 0.749], "by_temperature_w_per_m_k": {"100 K": 0.419, "150 K": 0.571, "200 K": 0.678, "250 K": 0.751, "300 K": 0.8, "400 K": 0.86, "500 K": 0.893, "600 K": 0.911}}, "dielectric_response": {"method": "Perturbation theory in r²SCAN+rVV10 by our DFT code, on a shifted 2×2×2 mesh, with the ions' part from the harmonic modes at Γ. One soft mode can dominate that part in a cell.", "known_error": "These weren't themselves checked against measurements. In 356 oxide cells both constants were a median 2% above those of a method in VASP, whose static constant erred by about 25% against measured oxides. That one was 1.6 to 1.8 times too high for five of nine films with much La or Zr, and only 0.4 to 0.6 of the four highest measured constants, those of Nb₂O₅, SrTa₂O₆, LaLuO₃ and a bismuth borate.", "electronic_dielectric_constant": 5.38, "static_dielectric_constant": 28.1, "mean_born_charges_e": {"La": 4.2, "N": -3.35, "O": -2.76, "Zr": 4.85}}, "run_times": ["r²SCAN+rVV10 relaxation, perturbation theory with a field and Allen–Feldman sums in our DFT code (100 atoms): 744 s on 16 vCPUs (AMD EPYC)."]}